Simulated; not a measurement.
{"formula": "Tl2CeBr5", "space_group": "Pnma", "property": "a calculation that gave no result", "of": {"calculation": "a core-hole calculation", "settings": {"element": "Br", "functional": "r2scan+u"}}, "method": {"name": "a core-hole calculation in r²SCAN+U, for the crystal as relaxed in r²SCAN+U (U = 1 eV on Ce)", "program": "dft"}, "notes": ["The remaining notes are on the crystal's structure and ground state.", "In our tests on UO₂, CeO₂ and CeF₃, the gap in r²SCAN+U was about 1 to 3 eV too narrow (against the measured gaps in Chen and Kaltsoyannis, J. Phys. Chem. C 126, 11426, 2022; Lukens et al., Chemical Science, 2023; and Itoh et al., Journal of Luminescence, 2009).", "r²SCAN+U can choose the wrong magnetic order, or give one to a crystal that really has none."], "caution": "The crystal's structure or ground state is in some doubt; see the notes after the results.", "structure": {"cell": {"a": 13.401, "b": 9.298, "c": 8.525}, "sites": [["Tl", "8d", 0.1704, 0.0071, 0.0609], ["Ce", "4c", 0.0057, 0.25, 0.5749], ["Br", "4c", 0.0052, 0.25, 0.9298], ["Br", "4c", 0.1876, 0.25, 0.381], ["Br", "4c", 0.2912, 0.25, 0.8412], ["Br", "8d", 0.0746, 0.5453, 0.6723]], "relaxed_in": "r²SCAN+U (U = 1 eV on Ce)", "starting_structure": "a calculated one from the Alexandria database"}, "ground_state": {"method": "r²SCAN+U", "program": "dft", "energy_above_hull_meV_per_atom": 0, "magnetic_order": "ferromagnetic", "kind_of_order_is_decided_in_this_method": false}, "notes_on_the_results": {"notes": ["The DFT code gave no binding energy, since with the hole the supercell's moments or occupations changed by more than it allows for a hole.", "The remaining notes are on the crystal's structure and ground state.", "The magnetic order is undecided, since the lowest states are too close to rank with confidence.", "The gap depends on the order: in r²SCAN+U and on the same k-points, another state, with opposed spins and no net moment, has a gap that is 0.07 eV wider."]}, "run_times": {"this_calculation": ["r²SCAN+U single point (32 atoms, 8 k-points, spin-polarised): 2.9 min on 4 vCPUs (Intel Xeon).", "PBEsol+U DFPT permittivity and Born charges with their ground state (32 atoms, 24 k-points, 144-point k-mesh for the field's response in a reduced basis, spin-polarised): 15 min on 32 vCPUs (Intel Xeon).", "pydefect, image-charge correction: 2 s on 4 vCPUs (AMD EPYC).", "r²SCAN+U ΔSCF core-level binding energy from a ground state and a core-hole run, 2 runs (64 atoms, 4 k-points, spin-polarised): 7.0 to 16 min each on 16 vCPUs (Intel Xeon).", "r²SCAN+U ΔSCF core-level binding energy from a ground state and a core-hole run, with its final state rejected (64 atoms, 4 k-points, spin-polarised): 17 min on 16 vCPUs (Intel Xeon).", "Together these used 19 vCPU-hours."]}}